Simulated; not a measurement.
{"formula": "Sr2NiTeO6", "space_group": "P2_1/c", "property": "orbital make-up of the electronic states", "method": {"name": "r²SCAN+U (U = 2.4 eV on Ni), with Löwdin's projections of the states", "program": "our DFT code", "known_error": "In our tests on eleven compounds of Cr to Ni, VASP's U, which acts on other orbitals than our DFT code's, gave the d states 1 to 9 points more of the valence edge, in one made the lowest empty state another band's, and moved the d states' centre up by up to 0.4 eV and the anion's p down by up to 0.6 in the five where those were compared, while another choice of orbitals often changes a share by 10 to 60% of itself."}, "notes": ["Our DFT code projects the states on free atoms' orbitals, made orthogonal by Löwdin's method, and our own script averages over energy, so counts and shares are approximate.", "A shell's centre is the mean energy of the middle 80% of its filled states, over all its element's atoms, and its marks are the means around their 10% and 90% points. Its count includes its share of the bonds, so a formally empty shell has one too.", "What a shell has below the lowest energy that is counted, as in the 2s bands of N, O and F, is left out, so its count can be short.", "Energies are from the valence-band top, and states are counted down to −12 eV, or −17 for Te 5s. A shell may have gaps between its marks, so its centre is a mean and needn't be a level. Weight in a distant band can pull a mark far out, and the centre too.", "The U lowers the filled states of the shell that it acts on and raises the empty ones, so these figures depend on its size.", "The shares of the highest filled and the lowest empty state are means over any states that are degenerate with them. Those within 0.3 eV can differ, since a flatter band nearby can outweigh that state.", "The rest of the states lies in shells that aren't named, such as most elements' outer s, or in no orbital, as between the atoms. At the lowest empty state it is so large that the named shells are a poor description. Most metals' empty p shells aren't projected on, so their neighbours' counts and shares take in part of that weight.", "The empty d shell of Sr is projected on for the shares, and not for the counts.", "The d shell of Sr is wide enough to take in part of the neighbours' states, so its weight in the filled states can be too high.", "These states are calculated without spin–orbit coupling, which would split Te 5p.", "The remaining notes are on the crystal's structure and ground state.", "In our tests on oxides of divalent Mn or Ni, the gap in r²SCAN with a U was mostly too narrow, by up to 1.8 eV.", "r²SCAN+U can choose the wrong magnetic order, or give one to a crystal that really has none."], "values": {"filled_shells": {"Ni 3d": {"electrons_per_atom": 8.2, "centre_eV": -2.59, "lower_mark_eV": -4.8, "upper_mark_eV": -0.6}, "Te 5s": {"electrons_per_atom": 0.7, "centre_eV": -9.28, "lower_mark_eV": -10.0, "upper_mark_eV": -7.8}, "Te 5p": {"electrons_per_atom": 1.2, "centre_eV": -5.35, "lower_mark_eV": -6.2, "upper_mark_eV": -2.8}, "O 2p": {"electrons_per_atom": 5.2, "centre_eV": -2.1, "lower_mark_eV": -5.4, "upper_mark_eV": -0.4}}, "shares_within_0.3_eV_of_the_valence_band_top_percent": {"O 2p": 83, "Ni 3d": 14, "Sr 4d": 2, "the rest": 2}, "shares_within_0.3_eV_of_the_conduction_band_bottom_percent": {"O 2p": 28, "Te 5s": 25, "Ni 3d": 13, "the rest": 35}, "shares_of_the_highest_filled_state_percent": {"O 2p": 77, "Ni 3d": 20, "Sr 4d": 1, "the rest": 3}, "shares_of_the_lowest_empty_state_percent": {"O 2p": 28, "Te 5s": 26, "the rest": 45}}, "structure": {"cell": {"a": 5.629, "b": 5.588, "c": 9.7, "beta": 125.41}, "sites": [["Sr", "4e", 0.2523, 0.0148, 0.7496], ["Ni", "2a", 0, 0, 0], ["Te", "2d", 0.5, 0, 0.5], ["O", "4e", 0.2061, 0.0045, 0.2597], ["O", "4e", 0.2688, 0.721, 0.0281], ["O", "4e", 0.3092, 0.2381, 0.0279]], "relaxed_in": "r²SCAN+U (U = 2.4 eV on Ni)", "starting_structure": "a calculated one from the Alexandria database"}, "ground_state": {"method": "r²SCAN+U", "program": "our DFT code", "energy_above_hull_meV_per_atom": 0, "magnetic_order": "antiferromagnetic"}, "run_times": {"this_property": ["Our DFT code, r²SCAN+U single point with density of states, 2 runs (40 atoms, 4×4×4 k-mesh, 7×7×7 k-mesh for the density of states, spin-polarised): 4.6 to 5.7 min each on 16 vCPUs (AMD EPYC).", "Of these, the runs added for the analysis of the shells (methods run: r²SCAN+U) used 74 vCPU-minutes.", "Of these, the runs added for the analysis of the band edges (methods run: r²SCAN+U) used 92 vCPU-minutes.", "A calculation may also rest on runs that weren't added for it."]}}